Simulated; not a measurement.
{"formula": "PbF2", "space_group": "Fm-3m", "property": "surface energy and band edges", "of": {"face": "(1 1 1)", "termination": "F, with Pb at 0.85 Å beneath it as cut"}, "method": {"name": "r²SCAN on a slab, with HSE06 for the band edges that are marked so", "program": "dft", "known_error": "In our tests on ten faces, ionisation energies were on average 0.4 eV off in HSE06 and 0.8 in r²SCAN, and up to 1.1 and 1.7 too low (MgO), and seven faces' affinities 0.3 and 0.4 eV off on average, and up to 0.9 and 1.2; the surface energy is untested."}, "notes": ["The band edges are the crystal's own, and leave out the face's states in the gap.", "The cut breaks 13.2 Pb–F (2.56 Å) bonds per nm², for the two new faces together.", "The slab is bare and stoichiometric. A learned potential (PET-OMat) chose its cut and starting positions, from which r²SCAN relaxed it, with its middle held. A reconstruction may have been missed.", "The remaining notes are on the crystal's structure and ground state.", "Without spin–orbit coupling, the gap in r²SCAN of a halide of Tl or Pb is typically about 10% too narrow.", "With spin–orbit coupling a gap in r²SCAN is usually too narrow, so it needn't be nearer the real one than the gap without."], "values": {"surface_energy_J_per_m2": 0.27, "ionisation_energy_eV": 7.02, "electron_affinity_eV": 2.09, "ionisation_energy_hse06_eV": 7.55, "electron_affinity_hse06_eV": 1.82, "gap_at_face_eV": 4.61, "filled_surface_states_above_valence_top_eV": 0.32, "tensile_surface_stress_averaged_over_directions_N_per_m": 0.3, "outer_atoms_move_out_from_slab_middle_A": {"F": -0.26}}, "structure": {"cell": {"a": 5.921}, "sites": [["Pb", "4a", 0, 0, 0], ["F", "8c", 0.25, 0.25, 0.25]], "relaxed_in": "r²SCAN", "starting_structure": "a measured one from the Crystallography Open Database", "slab": {"atoms": 21, "thickness_A": 23.9, "surface_cell": {"a": 4.19, "b": 4.19, "gamma": 120.0}}}, "ground_state": {"method": "r²SCAN", "program": "dft", "energy_above_hull_meV_per_atom": 0, "magnetic_order": "none"}, "notes_on_the_results": {"notes": ["The values leave out spin–orbit coupling, which takes the crystal's gap from 4.93 to 4.52 eV, and can move both band edges."]}, "run_times": {"this_property": ["The learned potential PET-OMat, first guess at the structure, which DFT may not use (3 atoms): 10 s on 4 vCPUs (AMD EPYC).", "The learned potential PET-OMat, screening and relaxations of candidate slabs, 3 runs (at most 128 atoms): from 49 s (1 face) to 56 s (7 faces) on 16 vCPUs (AMD EPYC), summing to 2.6 min.", "r²SCAN relaxation in a fixed cell, 3 runs (cell with vacuum): from 16 s (15 atoms, 16 k-points, 4 steps) to 28 s (21 atoms, 12 k-points, 5 steps) on 4 vCPUs (Intel Xeon), summing to 60 s.", "r²SCAN relaxation in a fixed cell, 5 runs (cell with vacuum): from 17 s (30 atoms, 12 k-points, 5 steps) to 33 s (60 atoms, 8 k-points, 5 steps) on 16 vCPUs (Intel Xeon), summing to 2.3 min.", "r²SCAN single point, 13 runs: from 5 s (3 atoms, 200 k-points) to 53 s (30 atoms, 15 k-points, cell with vacuum) on 4 vCPUs (Intel Xeon), summing to 4.2 min.", "r²SCAN single point, 3 runs (cell with vacuum): from 15 s (60 atoms, 10 k-points) to 29 s (42 atoms, 15 k-points) on 16 vCPUs (Intel Xeon), summing to 70 s.", "r²SCAN single point with band energies, 4 runs (cell with vacuum): from 15 s (21 atoms, 25 k-points, bands at 16 k-points) to 50 s (60 atoms, 10 k-points, bands at 21 k-points) on 16 vCPUs (Intel Xeon), summing to 2.3 min.", "r²SCAN single point with band energies (3 atoms, 5×5×5 k-mesh, bands at 1 k-point): 5 s on 4 vCPUs (Intel Xeon).", "HSE06 single point with band energies, 2 runs (3 atoms, 5×5×5 k-mesh): 5 s (bands at 3 k-points) and 6 s (bands at 1 k-point) on 16 vCPUs (AMD EPYC).", "HSE06 single point, 4 runs (cell with vacuum): from 6 s (15 atoms, 9 k-points) to 37 s (42 atoms, 6 k-points) on 16 vCPUs, summing to 80 s.", "Together these used 3.0 vCPU-hours.", "These runs were for 4 cuts of its faces together."]}}